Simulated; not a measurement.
{"formula": "C14H8Cu2N6O", "space_group": "C2/c", "property": "point defect", "of": {"defect": "O vacancy"}, "method": {"name": "r²SCAN+rVV10 supercell at one k-point, searched from several starting structures in PBEsol, corrected for its size, and set against HSE06's band edges", "program": "VASP 6.6.1, with our DFT code for the band edges and the permittivity, and pydefect 0.10.1 for the correction", "known_error": "Seven anion vacancies' levels were 0.6 eV from measured ones on average; formation energies were 0.5 eV off for Schottky and Frenkel pairs, nearly all in halides, and a like calculation of neutral oxygen vacancies was 0.8 eV off."}, "notes": ["Charges from +2 to −2 were calculated, in a supercell of 124 atoms whose images lie 9.6 Å apart. There, at one mean-value k-point, away from Γ, VASP relaxed 14 defect structures with PBEsol, and then, with r²SCAN+rVV10, the best at each charge that the defect held. A relaxation stops, often at its first step in the second functional, once it is predicted to gain under 4 meV more in the first or 8 meV in the second, and that gain is counted. One that runs out of steps may have up to 50 meV left. The size correction (after Kumagai and Oba) uses a static permittivity of 3.7 to 4.9 by axis.", "The remaining notes are on the crystal's structure and ground state.", "r²SCAN+rVV10 puts Cu's and Ag's filled d levels too high, so such a compound's gap is typically 0.6 to 1.1 eV too narrow, and can close."], "caution": "Some of these results are doubtful; see the notes after them.", "values": {"host_band_gap_eV": 1.84, "stable_charges": [0, -1], "further_charges_may_be_stable": true, "transition_levels": [{"charges": "0/-1", "above_valence_band_eV": null, "below_conduction_band_eV": null}], "formation_energy_with_fermi_level_at_valence_band_top_eV": {"0": null, "-1": 3.46}, "formation_energy_with_fermi_level_in_mid_gap_eV": 2.54, "growth_for_these_energies": {"chemical_potentials_from_elements_at_0_K_eV": {"O": -2.56}, "in_equilibrium_with": ["the phases into which the crystal would decompose, in its place", "elemental C", "solid C₃H₆N₆", "solid NH₄CH₂O₂N from the Materials Project", "solid NH₃ from the Materials Project"]}, "opposite_growth": {"chemical_potentials_from_elements_at_0_K_eV": {"O": -2.29}, "in_equilibrium_with": ["the phases into which the crystal would decompose, in its place", "elemental C", "solid C₃H₆N₆", "solid NH₄CH₂O₂N from the Materials Project"], "adds_to_formation_energy_eV": 0.27}, "unpaired_electrons": {"-1": 1}}, "structure": {"cell": {"a": 9.617, "b": 15.542, "c": 9.269, "beta": 108.59}, "sites": [["Cu", "8f", 0.2116, 0.0508, 0.1653], ["C", "8f", 0.0065, 0.2029, 0.4224], ["C", "8f", 0.0482, 0.289, 0.4387], ["C", "8f", 0.0583, 0.3527, 0.1047], ["C", "8f", 0.1155, 0.2908, 0.7831], ["C", "8f", 0.2055, 0.004, 0.4858], ["C", "8f", 0.2043, 0.3282, 0.1619], ["C", "8f", 0.2361, 0.2408, 0.1701], ["O", "4e", 0, 0.7636, 0.25], ["N", "8f", 0.0754, 0.3713, 0.7713], ["N", "8f", 0.1337, 0.1781, 0.1306], ["N", "8f", 0.2067, 0.026, 0.3654], ["H", "8f", 0.0287, 0.4203, 0.0939], ["H", "8f", 0.0862, 0.1511, 0.4526], ["H", "8f", 0.163, 0.3066, 0.4843], ["H", "8f", 0.209, 0.1244, 0.8036]], "relaxed_in": "r²SCAN+rVV10", "starting_structure": "a measured one from the Crystallography Open Database"}, "ground_state": {"method": "r²SCAN+rVV10", "program": "our DFT code", "energy_above_hull_meV_per_atom": 292, "magnetic_order": "none"}, "notes_on_the_results": {"notes": ["Aligned by the mean electrostatic potential, HSE06's valence-band top lies 0.73 eV below r²SCAN+rVV10's, and its conduction-band bottom 0.31 eV above r²SCAN+rVV10's, whose gap is 0.81 eV with the supercell's settings. Unless it is said below, a deep level stays put while those edges move, so its depth changes by that edge's shift.", "The level (0/−1) isn't given: a further hole may well be held like the one before it, but this method can't show how deeply. It isn't known whether the defect can turn positive.", "At a charge of −1, with one unpaired electron, its 2 nearest C (at first 1.35 Å away) move by under 0.05 Å on average.", "By these energies the crystal can't form from H₂, N₂ and O₂ at 1000 K and 1 bar (−0.71 eV for H, −1.03 eV for N and −1.10 eV for O), so, of the growths that its competing phases allow, the one that needs the least of those gases is taken, whether or not it is the best. These energies put the crystal 292 meV per atom above its competing phases of other formulas, so it is taken as level with them, which narrows the chemical potentials' range or fixes them.", "These further numbers aren't settled. By r²SCAN+rVV10's own states, at 0, −1 and −2, (0/−1) lies 0.11 eV inside the valence band. A carrier in a wide orbital is counted from its band edge there, and moves with it from r²SCAN to HSE06. The energy of so spread a hole depends on the cell. At its one k-point, the perfect crystal's highest filled level lies 0.03 eV below the valence-band top.", "These numbers aren't settled, and are only for information. With the Fermi level at the valence-band top, the formation energy came out at 3.21 eV or less at a charge of 0. A bound isn't a run's energy, but that of the next charge with a weakly bound carrier added.", "With the Fermi level at the valence-band top, the formation energy is 7.15 eV at a charge of −2. By these runs that charge is never stable, and in a larger cell the defect may not keep it.", "No growth is in equilibrium with so unstable a crystal. Its own atoms' chemical potentials are on average 0.29 eV higher than those that are used, and one element's may be many times that, which would shift the formation energies, but not the levels.", "The remaining notes are on the crystal's structure and ground state.", "Its volume ends 5% smaller than in the measured structure from which it began. The calculation leaves out thermal and zero-point expansion."]}, "run_times": {"this_property": ["Our DFT code, r²SCAN single point, 2 runs (62 atoms): 11 s (18 k-points) and 20 s (4×4×4 k-mesh) on 16 vCPUs (AMD EPYC).", "Our DFT code, r²SCAN single point with band energies, 4 runs (62 atoms): from 13 s (30 k-points, bands at 4 k-points) to 33 s (32 k-points, bands at 78 k-points) on 16 vCPUs (AMD EPYC), summing to 87 s.", "Our DFT code, HSE06 single point with band energies (62 atoms, 3×3×3 k-mesh, bands at 4 k-points): 6.1 min on 32 vCPUs (Intel Xeon).", "Our DFT code, r²SCAN DFPT Γ-point phonons, permittivity and Born charges with their ground state (62 atoms, 32 k-points, further k-points of its own for the field's response): 7.9 min on 16 vCPUs (Intel Xeon).", "pydefect, finite-size charge corrections, 13 runs: 2 to 3 s each on 4 vCPUs (AMD EPYC), summing to 32 s.", "Its runs, timed or not, include those on the perfect crystal, and any on an element, but not those behind its hull of competing phases."]}}